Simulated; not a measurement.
{"formula": "Ba3In2P4", "space_group": "C2/c", "property": "point defect", "of": {"defect": "interstitial In"}, "method": {"name": "r²SCAN+rVV10 supercell at one k-point, searched from several starting structures in PBEsol, corrected for its size, and set against HSE06's band edges", "program": "VASP 6.6.1, with our DFT code for the band edges and the permittivity, and pydefect 0.10.1 for the correction"}, "notes": ["Charges from +3 to −1 were calculated, in a supercell of 54 atoms whose images lie 10.9 Å apart. There, at one mean-value k-point, away from Γ, VASP relaxed 13 defect structures with PBEsol, and then, with r²SCAN+rVV10, the best at each charge that the defect held. A relaxation stops, often at its first step in the second functional, once it is predicted to gain under 4 meV more in the first or 8 meV in the second, and that gain is counted. One that runs out of steps may have up to 50 meV left. The size correction (after Kumagai and Oba) uses a static permittivity of 16 to 21 by axis.", "The remaining notes are on the crystal's structure and ground state.", "The gap in r²SCAN+rVV10 is typically 20 to 30% too narrow, by our tests."], "caution": "Some of these results are doubtful; see the notes after them.", "structure": {"cell": {"a": 14.012, "b": 10.871, "c": 7.07, "beta": 90.14}, "sites": [["Ba", "4e", 0, 0.0989, 0.25], ["Ba", "8f", 0.1225, 0.3705, 0.5438], ["In", "8f", 0.2037, 0.1224, 0.9158], ["P", "8f", 0.1162, 0.3253, 0.027], ["P", "8f", 0.1581, 0.0854, 0.568]], "relaxed_in": "r²SCAN+rVV10", "starting_structure": "a calculated one from the Materials Project"}, "values": {"host_band_gap_eV": 1.82, "stable_charges": [3, 1, 0, -1], "further_charges_may_be_stable": true, "transition_levels": [{"charges": "+3/+1", "above_valence_band_eV": 0.66, "below_conduction_band_eV": 1.16}, {"charges": "+1/0", "above_valence_band_eV": 1.4, "below_conduction_band_eV": 0.42}, {"charges": "0/-1", "above_valence_band_eV": 1.59, "below_conduction_band_eV": 0.23}], "formation_energy_with_fermi_level_at_valence_band_top_eV": {"+3": -0.29, "+2": 0.39, "+1": 1.04, "0": 2.44, "-1": 4.04}, "formation_energy_with_fermi_level_in_mid_gap_eV": 1.95, "growth_for_these_energies": {"favours_the_defect": "most", "chemical_potentials_from_elements_at_0_K_eV": {"In": -0.2}, "in_equilibrium_with": ["solid BaIn₂P₂ from the Materials Project", "solid BaInP from Alexandria"]}, "opposite_growth": {"chemical_potentials_from_elements_at_0_K_eV": {"In": -0.47}, "in_equilibrium_with": ["solid Ba₃P₄ from the Materials Project"], "adds_to_formation_energy_eV": 0.27}, "unpaired_electrons": {"+3": 0, "+1": 0, "0": 1, "-1": 0}, "capture_of_a_carrier": {"charge_before": 3, "captures": "electron", "zero_phonon_line_eV": 1.15, "relaxation_energy_eV": 0.29, "mean_phonon_energy_meV": 24, "huang_rhys_factor": 12.2, "classical_barrier_to_nonradiative_capture_eV": 0.64, "emission_peak_if_radiative_eV": 0.86, "emission_width_at_300_K_eV": 0.3}}, "ground_state": {"method": "r²SCAN+rVV10", "program": "our DFT code", "energy_above_hull_meV_per_atom": 0, "magnetic_order": "none"}, "notes_on_the_results": {"notes": ["Aligned by the mean electrostatic potential, HSE06's valence-band top lies 0.22 eV below r²SCAN+rVV10's, and its conduction-band bottom 0.18 eV above r²SCAN+rVV10's, whose gap is 1.42 eV with the supercell's settings. Unless it is said below, a deep level stays put while those edges move, so its depth changes by that edge's shift.", "The level (+3/+1) takes more than one electron at once, but there the charge +2 lies 0.01 eV higher, so near that a negative U isn't shown.", "At a charge of +3, it has 4 P at 2.60 to 2.67 Å. At a charge of +1, it has 4 P at 2.81 to 2.90 Å, 3 Ba at 3.25 to 3.41 Å and 2 In at 3.30 Å. At a charge of 0, with one unpaired electron, it has 4 P at 2.76 to 3.04 Å, 1 In at 3.14 Å and 3 Ba at 3.28 Å. At a charge of −1, it has 2 P at 2.69 to 2.80 Å, 1 In at 2.87 Å and 2 Ba at 3.20 to 3.27 Å.", "From its element at 0 K, whatever else that would form, it costs 0.21 eV less.", "At a charge of +3 the defect can capture an electron from the conduction-band bottom, which frees 1.15 eV. The atoms then move, by 3.5 amu^½ Å in mass-weighted distance, and give 0.29 eV to phonons, so the emission peaks at 0.86 eV. Of that relaxation, 0.08 eV is the correction for the cell's size, mostly for the ions' polarisation beyond it. The motion and its forces are only those within the cell. By the forces that set off that motion, the phonons' mean energy is 24 meV, and so the Huang–Rhys factor is 12. That makes the band 0.19 eV wide at half its height in the cold, and 0.30 eV at 300 K. The two states' parabolas cross 0.64 eV up, which is the classical barrier to capture without light. Any error in HSE06's gap passes into these energies. This capture is at the level (+3/+2), 0.67 eV above the valence-band top and 1.15 eV below the conduction-band bottom. That isn't among the levels above, since the state at a charge of +2 misses being stable by 0.01 eV where it comes nearest. In that state, with one unpaired electron and 32% of the atoms' spin on one In and one P, it has 4 P at 2.68 to 2.78 Å. Stiff modes rule the phonons' mean energy, so the Huang–Rhys factor is a lower bound. In our tests in GaN, this method's emission peaks were 0.15 to 0.9 eV too low.", "With the Fermi level less than 0.10 eV above the valence-band top its energy is below zero, so it would form until it had pushed the Fermi level back.", "The charge 0 is stable by only 0.10 eV, which is within this method's error, so it may not be stable at all. Each charge's spin was chosen at a k-point that splits degenerate levels, and in PBEsol unless another came close there, so a higher one may be the true one. Only its likeliest places were calculated, so a lower one may have been missed. Only the nearest neighbours are listed, so longer bonds may be left out.", "The remaining notes are on the crystal's structure and ground state.", "Learned potentials relaxed some other structures of this formula and put them higher, and DFT didn't calculate them, so one may still be lower."], "on_the_method": {"known_error": "This sort of defect wasn't checked systematically, but donors' levels deeper than 0.1 eV were 0.4 eV from measured ones on average, and anion vacancies' 0.6 eV; formation energies were 0.5 eV off for Schottky and Frenkel pairs, nearly all in halides, and a like calculation of neutral oxygen vacancies was 0.8 eV off."}}, "run_times": {"this_property": ["Our DFT code, r²SCAN single point (18 atoms, 24 k-points): 9 s on 4 vCPUs (AMD EPYC).", "Our DFT code, r²SCAN single point (18 atoms, 90 k-points): 9 s on 16 vCPUs (AMD EPYC).", "Our DFT code, r²SCAN single point with band energies, 3 runs (18 atoms, 24 k-points): from 9 s (bands at 15 k-points) to 17 s (bands at 58 k-points) on 16 vCPUs (AMD EPYC), summing to 36 s.", "Our DFT code, HSE06 single point with band energies (18 atoms, 30 k-points, bands at 3 k-points): 4.6 min on 32 vCPUs (AMD EPYC).", "Our DFT code, r²SCAN single point with band energies (18 atoms, 36 k-points, bands at 4 k-points): 23 s on 4 vCPUs (AMD EPYC).", "Our DFT code, r²SCAN DFPT Γ-point phonons, permittivity and Born charges with their ground state (18 atoms, 30 k-points, further k-points of its own for the field's response): 2.4 min on 16 vCPUs (AMD EPYC).", "pydefect, finite-size charge corrections, 18 runs: 2 to 3 s each on 4 vCPUs, summing to 40 s.", "Its runs, timed or not, include those on the perfect crystal, and any on an element, but not those behind its hull of competing phases."]}}